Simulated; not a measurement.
{"formula": "Fe2Ga", "space_group": "P6_3/mmc", "property": "magnetic ground state among collinear orders", "method": {"name": "r²SCAN", "program": "dft", "known_error": "On metals of V to Ni other than oxides and halides in our tests, it told rightly whether a magnet has a net moment or is an antiferromagnet in 82 of 96, made strong magnets' net moments 14% too large on average, and gave moments to 13 of 22 that have no magnetic order. Its competing phases and elements may have used any of our builds. Put on one zero, their energies agreed within 0.13 meV per atom in nine of ten, but about one magnetic run in fifty ended in another state."}, "notes": ["The moments are spins alone, and a site's is that within a sphere whose radius is about 0.4 of its atom's shortest bond.", "A label such as Fe1 counts that element's sites, in the structure's order.", "Moments that are too large can reverse the polarisation's sign, as they do in iron.", "r²SCAN puts the magnetic metals Cr, Fe and Co too low in energy beside many of their compounds, so one that has been made can seem unstable, most of all where that element is among its competing phases.", "In our tests r²SCAN made most magnetic metals' net moments too large, a few by over half. A weak moment can be several times too large, and even a large one may not be real."], "caution": "Some of these results are doubtful; see the notes after them.", "values": {"magnetic_order": "ferromagnetic", "kind_of_order_is_decided_in_this_method": false, "net_moment_μB_per_formula_unit": 5.19, "magnetisation_T": 1.6, "site_moments_μB": {"Fe1": 2.75, "Fe2": 2.67, "Ga": -0.08}, "spin_polarisation_at_fermi_level_percent": -51, "list_of_orders": [{"order": "parallel spins", "energy_meV_per_magnetic_atom": 0}, {"order": "spins opposed in none of the Fe1–Fe1 pairs at 2.49 Å, 1/3 of the Fe1–Fe2 pairs at 2.72 Å and 1/3 of the Fe2–Fe2 pairs at 3.47 Å", "energy_meV_per_magnetic_atom": 83}, {"order": "spins opposed in none of the Fe1–Fe1 pairs at 2.49 Å, 1/3 of the Fe1–Fe2 pairs at 2.72 Å and 2/3 of the Fe2–Fe2 pairs at 3.47 Å", "energy_meV_per_magnetic_atom": 94}, {"order": "spins opposed in all of the Fe1–Fe1 pairs at 2.49 Å, half of the Fe1–Fe2 pairs at 2.72 Å and 1/3 of the Fe2–Fe2 pairs at 3.47 Å", "energy_meV_per_magnetic_atom": 245}]}, "structure": {"cell": {"a": 4.191, "c": 4.968}, "sites": [["Fe", "2a", 0, 0, 0], ["Fe", "2c", "1/3", "2/3", 0.25], ["Ga", "2d", "1/3", "2/3", 0.75]], "relaxed_in": "r²SCAN", "starting_structure": "a calculated one from the Alexandria database"}, "ground_state": {"method": "r²SCAN", "program": "dft", "energy_above_hull_meV_per_atom": 92}, "notes_on_the_results": {"notes": ["By their coarse meshes of k-points, the list's energies can be several meV off.", "The polarisation is averaged over about 0.1 eV, and is negative since it favours the minority spin.", "The search of magnetic orders also led to another form, with space group Cmcm and 12.66 Å³ per atom, which is 11 meV per atom lower. That form is ferromagnetic, with moments of up to 2.82 μB within atomic spheres.", "Another structure of this formula, one from Alexandria in space group Pnma, lies 66 meV per atom below the crystal.", "The magnetic order is undecided, since the lowest states are too close to rank with confidence. One of them has opposed spins and no net moment, and the values are for another.", "This is the lowest state, but for one that is told of below, found from 11 collinear starts. The list's distances and energies, per Fe, are from rougher runs with fewer k-points, on the structure relaxed from parallel spins. With the two compared states relaxed and with the full k-points, the best other state lies 1.7 meV per Fe higher. The best other state turns over less often than the simplest orders do, as with two layers up and two down, or unevenly, as with one spin in four. Against parallel spins, the lowest of the simplest lies at +13.9 meV per Fe with the full k-points. The list leaves out further states, from +152 up.", "The best other state, which lay at +83 meV per Fe in the rougher runs, has relaxed into a structure that differs from the ground state's by a strain of up to 2.4% and shifts of up to 0.25 Å. A start with parallel spins that is relaxed from there ends in another form, 11 meV per atom below the one whose results are given here. So the difference between the orders holds a change of structure, and isn't only a coupling of the spins."]}}